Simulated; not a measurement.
{"formula": "Hg3ZnSe4", "space_group": "I-42m", "property": "relaxed structure and formation energy", "method": {"name": "r²SCAN+rVV10", "program": "dft", "known_error": "On compounds with a large volume per atom in our tests, it missed measured formation enthalpies by 0.06 eV per atom and volumes by 1.7% on average. Its competing phases and elements may have used one too. Put on one zero, their energies agreed within 0.13 meV per atom in nine of ten, but about one magnetic run in fifty ended in another state."}, "notes": ["A learned potential took the relaxation's first steps, and DFT finished it. No distortion of lower symmetry was looked for, except any that an order of spins or orbitals brings, so the crystal may be unstable against one.", "The values with spin–orbit coupling rest on a further run, with no atom moved. All the others leave it out.", "The hull is built from a list of measured and predicted phases of these elements, in the same method. Most of those were relaxed by a learned potential and then loosely by DFT, which in a few left the potential's cell as it was.", "A label such as Hg1 counts that element's sites, in the structure's order.", "The formation energy is relative to solid Hg, hcp Zn and trigonal Se."], "caution": "Some of these results are doubtful; see the notes after them.", "values": {"formation_energy_eV_per_atom": -0.373, "energy_above_hull_meV_per_atom": 24, "cohesive_energy_eV_per_atom": 2.21, "band_gap_eV": 0.0, "states_at_fermi_level_per_eV_per_atom": 0.002, "unenhanced_sommerfeld_coefficient_mJ_per_K2_per_mol_of_atoms": 0.006, "density_g_per_cm3": 7.51, "volume_Å3_per_atom": 27.16, "magnetic_order": "none", "formation_energy_with_spin_orbit_eV_per_atom": -0.383, "band_gap_with_spin_orbit_eV": 0.0, "states_at_fermi_level_with_spin_orbit_per_eV_per_atom": 0.0, "dimensions_of_bonding": 3, "is_polar": false, "nearest_neighbours_Å": {"Zn–Se": 2.45, "Hg–Se": 2.66}, "neighbours": {"Hg1": "4 Se at 2.67 Å [HgSe₄ tetrahedron, angles 106 to 116°]", "Hg2": "4 Se at 2.66 Å [HgSe₄ tetrahedron]", "Zn": "4 Se at 2.45 Å [ZnSe₄ tetrahedron]", "Se": "1 Zn at 2.45 Å and 3 Hg (2 at 2.66 and 1 at 2.67 Å)"}, "lowest_mixture_of_other_formulas": [{"formula": "HgSe", "space_group": "P3_221", "share_of_atoms": 0.75, "formation_energy_eV_per_atom": -0.254, "structure_is_from": "the Materials Project"}, {"formula": "ZnSe", "space_group": "F-43m", "share_of_atoms": 0.25, "formation_energy_eV_per_atom": -0.828, "structure_is_from": "the Materials Project"}], "energy_above_that_mixture_meV_per_atom": 24}, "structure": {"cell": {"a": 6.017, "c": 12.002}, "sites": [["Hg", "2a", 0, 0, 0], ["Hg", "4d", 0, 0.5, 0.25], ["Zn", "2b", 0, 0, 0.5], ["Se", "8i", 0.2345, 0.2345, 0.3819]], "relaxed_in": "r²SCAN+rVV10", "before_relaxation": {"source": "a calculated one from the Alexandria database", "space_group": "I-42m", "cell": {"a": 6.13, "c": 12.23}, "sites": [["Hg", "2a", 0, 0, 0], ["Hg", "4d", 0, 0.5, 0.25], ["Zn", "2b", 0, 0, 0.5], ["Se", "8i", 0.2346, 0.2346, 0.3818]]}}, "notes_on_the_results": {"notes": ["The states at the Fermi level are averaged over about 0.1 eV. The mesh of k-points doesn't resolve so few, so they and the Sommerfeld coefficient are only rough.", "The HgSe in the mixture lies 24 meV per atom below its usual form, which is in space group F-43m (COD 9000047).", "Another structure of this formula, one built by analogy in space group P-43m, lies 4 meV per atom above the crystal, which counts as a tie, and has nearly the same volume.", "No lower state came from starting with parallel spins.", "Any gap is under 0.05 eV, as the valence and conduction bands touch or nearly do. They are at most 0.01 eV apart.", "With spin–orbit coupling any gap is at most 0.03 eV.", "Its bands, in r²SCAN+rVV10, touch or overlap only slightly, and that functional can close a real gap."]}, "run_times": {"relaxation_and_ground_state": ["The learned potential PET-MAD, first guess at the structure, which DFT may not use (8 atoms): 18 s on 4 vCPUs (Intel Xeon).", "r²SCAN+rVV10 single point, 5 runs (8 atoms): from 9 s (147 k-points, light settings) to 34 s (392 k-points) on 4 vCPUs (Intel Xeon), summing to 86 s.", "r²SCAN+rVV10 relaxation (8 atoms, 200 k-points, 5 steps): 22 s on 4 vCPUs (Intel Xeon 6975P-C).", "r²SCAN+rVV10 single point with band energies, 2 runs (8 atoms, 200 k-points): 15 s (bands at 3 k-points) and 31 s (bands at 112 k-points) on 4 vCPUs (Intel Xeon).", "r²SCAN+rVV10 single point with band energies (8 atoms, 200 k-points, bands at 301 k-points): 23 s on 16 vCPUs (Intel Xeon).", "r²SCAN+rVV10 single point with density of states (8 atoms, 5×5×5 k-mesh, 10×10×10 k-mesh for the density of states): 14 s on 16 vCPUs (AMD EPYC).", "r²SCAN+rVV10+SOC single point with density of states (8 atoms, 5×5×5 k-mesh, 10×10×10 k-mesh for the density of states): 67 s on 16 vCPUs (AMD EPYC).", "r²SCAN+rVV10+SOC single point with band energies (8 atoms, 5×5×5 k-mesh, bands at 7 k-points): 24 s on 4 vCPUs (Intel Xeon 6975P-C).", "Together these used 41 vCPU-minutes."]}}